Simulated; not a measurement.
{"material": "Al0.75Sc0.25N with Si on 6.25% of the cation sites and compensating vacancies on 2.08% of the cation sites, stress-free", "series": ["Wurtzites with 3 Si on cation sites and 1 cation vacancy, in a cell of 48 formula units, stress-free: the host changes", "Al0.75Sc0.25N with 3 X on cation sites and 1 cation vacancy, in a cell of 48 formula units, stress-free: the element X changes", "Al0.75Sc0.25N with 3n Si on cation sites and n cation vacancies, in a cell of 48 formula units, stress-free: the number n changes"], "method": "Plane-wave PAW DFT in our DFT code, with static nuclei, in a neutral periodic cell of 48 formula units, Al32Sc12Si3N48. Structures were searched with the learned potential PET-MAD, which also proposed the steps, and relaxed on r²SCAN+rVV10's forces at the k-point (¼, ¼, ¼). Values in r²SCAN, PBEsol and LDA are each relaxed again in that functional, on its own lattice, and HSE06's are single points on the r²SCAN+rVV10 structures. Energies, gaps and charges are taken on four k-points that include Γ, after a search for lower electronic states, which also tries spin in the main method, and in the others if the gap is narrow. A gap is between the last filled and the first empty level there, a defect's included. The smooth cutoff is centred at 570 eV, or 510 eV in HSE06. The cell's size and c/a are free, and it keeps its hexagonal or cubic shape. The cations are in one fixed quasi-random arrangement. Coordinations are Hoppe's effective ones, with their weighted bond lengths. PET-MAD tried each compensating vacancy or guest anion on each site in turn, separately in each stress-free phase. The layered structure is the wurtzite's own cell, relaxed with each column's mean buckling held at zero, so it needn't be a minimum. Rock salt and zinc blende have a quasi-random arrangement of their own. Two cells' levels are lined up by the mean electrostatic potential at their N atoms. There is no vibrational, surface or interface energy.", "known_errors": ["The checks against measurements give mean differences, for r²SCAN+rVV10 unless another method is named. Our marks were set beforehand. A value's is in brackets, and changes between compositions or stresses have to be within 50% of their size, with 80% going the right way.", "The lattice constant a, against AlScN and GaScN films: 0.8% off on 13 values (mark 1%); the changes are 31% off; 9 of 9 go the right way. This met our marks.", "The ratio c/a, against AlScN, AlBN, GaScN and ZnMgO films: 0.9% off on 20 values (mark 1.5%); the changes are 33% off; 12 of 12 go the right way. This met our marks.", "The HSE06 gap, against AlScN, AlBN, AlYN and ZnMgO films: 12% off on 13 values (mark 10%); the changes are 39% off; 7 of 8 go the right way. This missed our marks.", "The dopant's share past which rock salt is lower than wurtzite, against where it first appears in films: 33% off on 4 values (mark 25%). This missed our marks. It's 49% against 35 to 40% in AlScN, 37% against 58% in ZnMgO, and 19% against 30% in AlCrN.", "Other dopants weren't checked, nor the effects of vacancies or strain.", "VASP's r²SCAN+rVV10 differs by 1% on 7 energies (of 339 meV per formula unit on average).", "In undoped crystals, on 33 energies (of 350 meV per formula unit on average), the differences from the RPA are 3% for r²SCAN+rVV10, 5% for r²SCAN, 9% for PBEsol, 6% for LDA and 4% for HSE06.", "A doped cell's stress-free phases are searched twice, the second time harder. So a lower form may remain.", "Another quasi-random arrangement of the dopants changed 36 energies between phases by 5% on average, and 27 meV per formula unit at most."], "energy_over_the_wurtzite_phase_meV_per_formula_unit": {"layered hexagonal (held flat)": {"r²SCAN+rVV10": 136.3, "r²SCAN": 147.0, "PBEsol": 97.6, "LDA": 89.6, "HSE06": 134.9, "methods_agree_on_the_sign": "yes"}, "rock salt": {"r²SCAN+rVV10": 181.4, "r²SCAN": 225.8, "PBEsol": 95.3, "LDA": 73.8, "HSE06": 185.7, "methods_agree_on_the_sign": "yes"}, "zinc blende": {"r²SCAN+rVV10": 91.6, "r²SCAN": 90.5, "PBEsol": 86.4, "LDA": 89.9, "HSE06": 95.8, "methods_agree_on_the_sign": "yes"}}, "lowest_of_these": {"r²SCAN+rVV10": "wurtzite", "r²SCAN": "wurtzite", "PBEsol": "wurtzite", "LDA": "wurtzite", "HSE06": "wurtzite"}, "changes": {"from": "AlN with Sc on 25% of the cation sites, stress-free", "the layered hexagonal (held flat) phase's energy over the wurtzite phase's, in meV per formula unit": {"r²SCAN+rVV10": 24.7, "r²SCAN": 24.7, "PBEsol": 22.8, "LDA": 23.2, "HSE06": 25.2, "methods_agree_on_the_sign": "yes"}, "the rock salt phase's energy over the wurtzite phase's, in meV per formula unit": {"r²SCAN+rVV10": 23.7, "r²SCAN": 23.4, "PBEsol": 20.8, "LDA": 20.4, "HSE06": 25.4, "methods_agree_on_the_sign": "yes"}, "the zinc blende phase's energy over the wurtzite phase's, in meV per formula unit": {"r²SCAN+rVV10": -8.2, "r²SCAN": -8.4, "PBEsol": -7.0, "LDA": -6.6, "HSE06": -7.9, "methods_agree_on_the_sign": "yes"}, "the wurtzite phase's gap, in eV": {"r²SCAN+rVV10": -0.8, "r²SCAN": -0.82, "PBEsol": -0.71, "LDA": -0.7, "HSE06": -0.81, "methods_agree_on_the_sign": "yes"}, "the wurtzite phase's last filled and first empty levels, in eV": {"HSE06": [0.95, 0.15]}}, "phases": {"wurtzite": {"search": "PET-MAD relaxed 91 starts, of which 91 kept this phase, and r²SCAN+rVV10 refined 6.", "r²SCAN+rVV10": {"a_A": 3.212, "c_A": 4.992, "c_over_a": 1.554, "mean_u": 0.3927, "least_and_most_buckling_of_a_column_A": [0.04, 0.7], "volume_per_cation_site_A3": 22.31, "by_element": {"Al": {"coordination": 3.9, "bond_A": 1.897, "bader_charge_e": 2.5}, "Sc": {"coordination": 4.0, "bond_A": 2.076, "bader_charge_e": 1.89}, "Si": {"coordination": 3.8, "bond_A": 1.772, "bader_charge_e": 3.13}, "N": {"coordination": 3.6, "bond_A": 1.912, "bader_charge_e": -2.33}}}, "r²SCAN": {"a_A": 3.216, "c_A": 5.006}, "PBEsol": {"a_A": 3.218, "c_A": 4.986}, "LDA": {"a_A": 3.194, "c_A": 4.939}, "gap_eV": {"r²SCAN+rVV10": 3.13, "r²SCAN": 3.15, "PBEsol": 2.72, "LDA": 2.7, "HSE06": 4.0}, "lowest_sites_found": [{"what": "cation vacancy", "bonded_sites": ["N", "N", "N", "N"], "nearest_dopant_A": 3.1}]}, "layered hexagonal (held flat)": {"r²SCAN+rVV10": {"a_A": 3.38, "c_A": 4.256, "c_over_a": 1.259, "mean_u": 0.5, "least_and_most_buckling_of_a_column_A": [0.0, 0.0], "volume_per_cation_site_A3": 21.06, "by_element": {"Al": {"coordination": 4.5, "bond_A": 1.96, "bader_charge_e": 2.52}, "Sc": {"coordination": 4.8, "bond_A": 2.099, "bader_charge_e": 1.88}, "Si": {"coordination": 3.9, "bond_A": 1.806, "bader_charge_e": 3.13}, "N": {"coordination": 4.3, "bond_A": 1.973, "bader_charge_e": -2.34}}}, "r²SCAN": {"a_A": 3.384, "c_A": 4.263}, "PBEsol": {"a_A": 3.388, "c_A": 4.245}, "LDA": {"a_A": 3.363, "c_A": 4.204}, "gap_eV": {"r²SCAN+rVV10": 2.32, "r²SCAN": 2.33, "PBEsol": 1.91, "LDA": 1.87, "HSE06": 3.19}, "last_filled_and_first_empty_levels'_shifts_from_the_wurtzite_phase_eV": {"HSE06": [0.47, -0.34]}}, "rock salt": {"search": "PET-MAD relaxed 91 starts, of which 91 kept this phase, and r²SCAN+rVV10 refined 18.", "r²SCAN+rVV10": {"a_A": 4.162, "volume_per_cation_site_A3": 18.02, "by_element": {"Al": {"coordination": 5.8, "bond_A": 2.049, "bader_charge_e": 2.53}, "Sc": {"coordination": 5.9, "bond_A": 2.151, "bader_charge_e": 1.89}, "Si": {"coordination": 5.5, "bond_A": 1.934, "bader_charge_e": 3.09}, "N": {"coordination": 5.6, "bond_A": 2.059, "bader_charge_e": -2.35}}}, "r²SCAN": {"a_A": 4.167}, "PBEsol": {"a_A": 4.163}, "LDA": {"a_A": 4.128}, "gap_eV": {"r²SCAN+rVV10": 2.11, "r²SCAN": 2.13, "PBEsol": 1.62, "LDA": 1.56, "HSE06": 2.94}, "last_filled_and_first_empty_levels'_shifts_from_the_wurtzite_phase_eV": {"HSE06": [0.2, -0.86]}, "lowest_sites_found": [{"what": "cation vacancy", "bonded_sites": ["N", "N", "N", "N", "N", "N"], "nearest_dopant_A": 2.9}]}, "zinc blende": {"search": "PET-MAD relaxed 91 starts, of which 91 kept this phase, and r²SCAN+rVV10 refined 4.", "r²SCAN+rVV10": {"a_A": 4.481, "volume_per_cation_site_A3": 22.49, "by_element": {"Al": {"coordination": 4.0, "bond_A": 1.903, "bader_charge_e": 2.48}, "Sc": {"coordination": 3.9, "bond_A": 2.065, "bader_charge_e": 1.87}, "Si": {"coordination": 3.9, "bond_A": 1.763, "bader_charge_e": 3.14}, "N": {"coordination": 3.7, "bond_A": 1.913, "bader_charge_e": -2.32}}}, "r²SCAN": {"a_A": 4.487}, "PBEsol": {"a_A": 4.485}, "LDA": {"a_A": 4.449}, "gap_eV": {"r²SCAN+rVV10": 2.32, "r²SCAN": 2.35, "PBEsol": 1.87, "LDA": 1.87, "HSE06": 3.03}, "last_filled_and_first_empty_levels'_shifts_from_the_wurtzite_phase_eV": {"HSE06": [0.12, -0.86]}, "lowest_sites_found": [{"what": "cation vacancy", "bonded_sites": ["N", "N", "N", "N"], "nearest_dopant_A": 3.2}]}}, "r²SCAN+rVV10_structure_of_the_wurtzite_phase": {"cell_A": [[9.637, 0.0, 0.0], [0.0, 11.128, 0.0], [0.0, 0.0, 9.985]], "fractional_positions": {"Al": "0.9988 0.0043 0.0015; 0.1608 0.2533 0.0038; 0.9978 0.1637 0.2522; 0.1603 0.4156 0.2474; 0.9930 0.0017 0.5047; 0.1538 0.2532 0.5008; 0.9951 0.1708 0.7536; 0.1586 0.4147 0.7541; 0.9993 0.5024 0.0001; 0.1533 0.9170 0.2595; 0.9953 0.4953 0.5006; 0.1580 0.7518 0.5046; 0.9900 0.6641 0.7493; 0.1587 0.9186 0.7482; 0.3301 0.1714 0.2616; 0.5091 0.2476 0.4984; 0.3362 0.5011 0.0132; 0.5025 0.7488 0.9958; 0.5086 0.9192 0.2581; 0.5116 0.7502 0.5063; 0.5061 0.9128 0.7468; 0.8339 0.2477 0.0000; 0.6688 0.1568 0.2574; 0.6757 0.9978 0.5053; 0.8331 0.2512 0.5034; 0.6724 0.1655 0.7506; 0.8391 0.7471 0.0021; 0.8407 0.9163 0.2561; 0.6789 0.5006 0.5094; 0.8335 0.7506 0.5015; 0.6802 0.6699 0.7521; 0.8400 0.9151 0.7510", "Sc": "0.1571 0.7510 0.9919; 0.3337 0.0037 0.0092; 0.5029 0.2618 0.0128; 0.3328 0.9939 0.4828; 0.3262 0.1628 0.7380; 0.5042 0.4149 0.7225; 0.3320 0.6730 0.2455; 0.3363 0.4913 0.4728; 0.3323 0.6664 0.7372; 0.6729 0.9983 0.9967; 0.8274 0.4120 0.2454; 0.6672 0.6644 0.2436", "Si": "0.0001 0.6680 0.2539; 0.8375 0.4193 0.7532; 0.6638 0.5061 0.9948", "N": "0.9992 0.0019 0.1931; 0.1597 0.2489 0.1952; 0.9939 0.1642 0.4441; 0.1435 0.4096 0.4347; 0.9962 0.0074 0.6944; 0.1447 0.2574 0.6895; 0.9971 0.1700 0.9435; 0.1623 0.4188 0.9472; 0.0042 0.5183 0.1907; 0.1419 0.7542 0.2035; 0.9971 0.6618 0.4355; 0.1432 0.9105 0.4466; 0.9900 0.4956 0.6967; 0.1442 0.7540 0.6964; 0.9841 0.6562 0.9348; 0.1564 0.9275 0.9374; 0.3267 0.9951 0.2283; 0.5015 0.2151 0.2051; 0.3280 0.1827 0.4549; 0.5218 0.4127 0.4966; 0.3327 0.9791 0.6939; 0.5119 0.2334 0.6908; 0.3220 0.1782 0.9453; 0.5100 0.4419 0.9404; 0.3167 0.4988 0.2014; 0.5043 0.7664 0.1823; 0.3343 0.6840 0.4620; 0.5219 0.9098 0.4464; 0.3119 0.4917 0.6862; 0.5221 0.7496 0.6944; 0.3402 0.6633 0.9537; 0.5009 0.9065 0.9343; 0.6761 0.9925 0.2049; 0.8326 0.2345 0.1879; 0.6750 0.1619 0.4497; 0.8335 0.4148 0.4516; 0.6755 0.9989 0.6992; 0.8333 0.2644 0.6985; 0.6777 0.1740 0.9358; 0.8277 0.4204 0.9362; 0.6746 0.5018 0.1626; 0.8559 0.7512 0.1950; 0.6724 0.6625 0.4525; 0.8363 0.9136 0.4467; 0.7004 0.5072 0.7009; 0.8372 0.7528 0.6907; 0.6732 0.6629 0.9463; 0.8499 0.9062 0.9407"}}, "run_times": ["one phase's search with PET-MAD, and its r²SCAN+rVV10 relaxations in our DFT code, 2 runs (95 atoms): 399 to 971 s each on 4 vCPUs (AMD EPYC).", "one phase's search with PET-MAD, and its r²SCAN+rVV10 relaxations in our DFT code, 4 runs (95 atoms): 161 to 647 s each on 8 vCPUs (AMD EPYC).", "one route's r²SCAN+rVV10 relaxations and elastic bands in our DFT code, with starts and steps from PET-MAD (95 atoms): 592 s on 8 vCPUs (AMD EPYC).", "r²SCAN+rVV10 single points in our DFT code, with a search for lower electronic states and Bader charges (95 atoms): 2,246 s on 8 vCPUs (Intel Xeon).", "the phases, bands and saddle relaxed again in r²SCAN, in our DFT code, with steps from PET-MAD (95 atoms): 1,649 s on 8 vCPUs (Intel Xeon).", "r²SCAN single points in our DFT code, with a search for lower electronic states (95 atoms): 315 s on 8 vCPUs (AMD EPYC).", "the phases, bands and saddle relaxed again in PBEsol, in our DFT code, with steps from PET-MAD (95 atoms): 758 s on 8 vCPUs (Intel Xeon).", "PBEsol single points in our DFT code, with a search for lower electronic states (95 atoms): 162 s on 8 vCPUs (Intel Xeon).", "the phases, bands and saddle relaxed again in LDA, in our DFT code, with steps from PET-MAD (95 atoms): 732 s on 8 vCPUs (Intel Xeon).", "LDA single points in our DFT code, with a search for lower electronic states (95 atoms): 124 s on 8 vCPUs (Intel Xeon).", "HSE06 single points in our DFT code, with a search for lower electronic states (95 atoms): 2,819 s on 16 vCPUs (Intel Xeon)."]}